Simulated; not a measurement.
{"formula": "YRhF6", "space_group": "R-3", "property": "effective masses", "method": {"name": "r²SCAN without spin–orbit coupling or phonons, as the bare bands' conductivity masses, averaged over each edge's carriers at 300 K", "program": "The DFT code and BoltzTraP2 26.3.1"}, "notes": ["A carrier's mass is the harmonic mean over directions.", "The distance to the next band is the least at one k-point, among the states within 0.1 eV of the edge.", "Spin–orbit coupling splits a degenerate valence top, and can make the holes' density-of-states mass lighter.", "Coordinates of k are in the reciprocal axes of the conventional cell.", "The remaining notes are on the crystal's structure and ground state.", "In our tests on compounds of Rh, Ir, Pd, Pt or Au with oxygen or a halogen, the gap in r²SCAN was typically 30 to 50% narrower than HSE06's, which may itself be too wide."], "caution": "Some of these results are doubtful; see the notes after them.", "structure": {"cell": {"a": 5.273, "c": 14.603}, "sites": [["Y", "3a", 0, 0, 0], ["Rh", "3b", 0, 0, 0.5], ["F", "18f", 0.0213, 0.374, 0.2464]], "relaxed_in": "r²SCAN", "starting_structure": "a calculated one from the Alexandria database"}, "values": {"electron_mass_mₑ": 2.3, "electron_masses_by_direction_mₑ": {"in the ab plane": 2.4, "along c": 2.1}, "electron_density_of_states_mass_mₑ": 10, "effective_density_of_conduction_states_at_300_K_per_cm3": 8.1e+20, "conduction_bottom_at": "zone-boundary point k = (0, 0.5, 1)", "distance_to_the_next_conduction_band_eV": 0.0, "hole_mass_mₑ": 18, "hole_masses_by_direction_mₑ": {"in the ab plane": 26, "along c": 11}, "hole_density_of_states_mass_mₑ": 36, "effective_density_of_valence_states_at_300_K_per_cm3": 5.5e+21, "valence_top_at": "zone-boundary point k = (0, 0, 1.5)", "distance_to_the_next_valence_band_eV": 0.0}, "ground_state": {"method": "r²SCAN", "program": "dft", "energy_above_hull_meV_per_atom": 67, "magnetic_order": "none"}, "notes_on_the_results": {"notes": ["Two bands meet at the valence top.", "The gap of these bands, 2.58 eV, is well under HSE06's with spin–orbit coupling, 4.36, but HSE06 can overstate the gaps of such compounds, so either may be the nearer."], "on_the_method": {"known_error": "We have no test on bands as narrow as its holes', whose masses depend strongly on the functional, and whose real carriers often hop as small polarons."}}, "run_times": {"this_property": ["r²SCAN single point with band energies (8 atoms, 98 k-points, bands at 78 k-points): 14 s on 4 vCPUs (AMD EPYC).", "r²SCAN single point with band energies, 4 runs (8 atoms, 98 k-points): from 8 s (bands at 267 k-points) to 9 s (bands at 301 k-points) on 16 vCPUs (AMD EPYC), summing to 33 s.", "BoltzTraP2, band interpolation and Boltzmann transport (8 atoms, 5 bands, 606 irreducible k-points): 13 s on 4 vCPUs (AMD EPYC).", "Together these used 11 vCPU-minutes."]}}